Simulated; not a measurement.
{"formula": "Hf4Fe3Cu", "space_group": "P4/mmm", "property": "electric field gradients and quadrupole couplings", "method": {"name": "r²SCAN", "program": "dft", "known_error": "In our tests on 74 crystals, none a known magnet or with a U, 83 quadrupole couplings lay typically 10% from the measured ones, but small ones can be far off, and in four salts with nearly degenerate d orbitals Fe's Mössbauer splittings were mostly 1.6 to 3 times too large."}, "notes": ["The gradients are for atoms at rest. Vzz is the tensor's principal value of largest size. A coupling is the size of eQVzz/h, for the isotope's tabulated quadrupole moment Q (Stone, IAEA, INDC(NDS)-0833, 2021). A site's number counts its element's sites in the structure's order.", "Spin–orbit coupling is left out, which can move the gradients at and beside Hf. In our tests it moved some heavy elements' by next to nothing, and Bi's in Bi₂Se₃ by over half.", "The gradients are those of the magnetic state, whose order, uneven filling of the orbitals or slight distortion can give a site a gradient or an asymmetry that the structure's symmetry forbids. Where it makes a site's atoms differ, the largest is given. An NQR line leaves out the hyperfine field of that order, which would split it.", "The remaining notes are on the crystal's structure and ground state.", "r²SCAN puts the magnetic metals Cr, Fe and Co too low in energy beside many of their compounds, so one that has been made can seem unstable, most of all where that element is among its competing phases.", "r²SCAN can give a metal moments that are too large, or that the real one lacks, and can choose the wrong order."], "caution": "The crystal's structure or ground state is in some doubt; see the notes after the results.", "structure": {"cell": {"a": 3.167, "c": 12.668}, "sites": [["Hf", "2g", 0, 0, 0.1223], ["Hf", "2g", 0, 0, 0.3668], ["Fe", "1c", 0.5, 0.5, 0], ["Fe", "2h", 0.5, 0.5, 0.2484], ["Cu", "1d", 0.5, 0.5, 0.5]], "relaxed_in": "r²SCAN", "starting_structure": "a calculated one from the Alexandria database"}, "values": {"sites": {"Hf1": {"Vzz_1e21_V_per_m2": 1.35, "asymmetry": 0.0, "isotope": "177Hf", "quadrupole_coupling_size_MHz": 110, "highest_NQR_line_MHz": 23.6}, "Hf2": {"Vzz_1e21_V_per_m2": 2.0, "asymmetry": 0.0, "isotope": "177Hf", "quadrupole_coupling_size_MHz": 163, "highest_NQR_line_MHz": 35.0}, "Fe1": {"Vzz_1e21_V_per_m2": -0.06, "asymmetry": 0.0}, "Fe2": {"Vzz_1e21_V_per_m2": 0.19, "asymmetry": 0.0}, "Cu": {"Vzz_1e21_V_per_m2": -2.11, "asymmetry": 0.0, "Vzz_axis": "along c", "isotope": "63Cu", "quadrupole_coupling_size_MHz": 11.3, "highest_NQR_line_MHz": 5.63}}}, "ground_state": {"method": "r²SCAN", "program": "dft", "energy_above_hull_meV_per_atom": 71, "magnetic_order": "ferrimagnetic", "kind_of_order_is_decided_in_this_method": false}, "notes_on_the_results": {"notes": ["By Löwdin's projections, Cu's d orbitals hold 9.64 electrons, and dxy + dx²−y² − (dxz + dyz)/2 − dz² is −0.02, with z along the axis of Vzz. These counts move charge from anions to cations, so they compare only between sites with like neighbours, and to about 0.03 electron. A positive imbalance makes Vzz more positive, but uneven p orbitals, which aren't counted, often outweigh it.", "At Hf1, Hf2, Fe1 and Fe2, a coarser mesh of k-points may change the gradient by up to a quarter, or by 0.04 × 10²¹ V/m² where it is small.", "The remaining notes are on the crystal's structure and ground state.", "The magnetic order is undecided, since the lowest states are too close to rank with confidence."]}, "run_times": {"this_property": ["r²SCAN single point with electric field gradients, 2 runs (8 atoms, spin-polarised): 63 s (1,452 k-points) and 2.2 min (3,240 k-points) on 16 vCPUs (AMD EPYC).", "r²SCAN single point (8 atoms, 784 k-points, spin-polarised): 3.0 min on 4 vCPUs (AMD EPYC).", "Together these used 64 vCPU-minutes."]}}